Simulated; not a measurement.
{"formula": "TlVO3", "space_group": "Pbcm", "property": "phonon spectrum", "method": {"name": "harmonic phonons by finite displacements in r²SCAN", "program": "The DFT code for the forces and phonopy 4.13 for the interpolation, with our own scripts for the force constants and sums", "known_error": "In our tests of r²SCAN on insulators without moments, the highest optical frequency at Γ, without any longitudinal shift, was typically 1.3% from the measured one (91 crystals) and the entropy at 298 K 1.2% (62), with nine in ten within about 6 and 4%, but one soft polar mode was 30% too low."}, "notes": ["The force constants are from frozen waves at 8 distinct wavevectors, on a superlattice that is at least 10 Å across.", "The LO–TO splitting is from Born charges and ε∞ found by perturbation theory with r²SCAN.", "The optical frequencies at Γ are without the shift of the longitudinal modes.", "The sums over the modes are given whether or not the crystal survives to each temperature, and leave out anharmonicity and thermal expansion.", "An instability between the calculated wavevectors could be missed, as could a weak one to a uniform strain.", "The Debye temperature is that of a Debye spectrum with the same mean frequency, and can lie far from the usual one, which rests on the sound waves.", "Wavevectors q are in the reciprocal axes of the conventional cell.", "The vibrations are calculated without spin–orbit coupling, which can shift them with such heavy atoms.", "The remaining notes are on the crystal's structure and ground state.", "In our tests on thirteen oxides of pentavalent V, the gap in r²SCAN was from 13% narrower than the measured one to 30% wider, and more often wider."], "caution": "Some of these results are doubtful; see the notes after them.", "values": {"has_imaginary_modes": null, "highest_frequency_cm-1": 982, "optical_frequencies_at_gamma_cm-1": [25, 28, 30, 31, 32, 40, 45, 48, 56, 56, 60, 68, 78, 78, 83, 84, 85, 88, 94, 98, 111, 141, 151, 168, 205, 209, 216, 227, 233, 237, 240, 310, 320, 322, 323, 331, 338, 348, 356, 372, 373, 481, 484, 523, 527, 680, 680, 831, 855, 895, 897, 907, 913, 933, 955, 957, 977], "highest_longitudinal_frequency_at_gamma_cm-1": 982, "frequencies_at_zone_boundary_cm-1": {"q = (1/2, 0, 0)": [4, 18, 19, 30, 30, 33, 35, 40, 40, 40, 46, 57, 67, 71, 76, 83, 83, 87, 89, 104, 104, 106, 110, 114, 131, 134, 169, 197, 205, 207, 217, 221, 230, 240, 310, 314, 319, 323, 324, 340, 347, 366, 369, 377, 483, 485, 524, 528, 680, 680, 811, 835, 916, 925, 930, 934, 939, 957, 963, 970], "q = (1/2, 1/2, 0)": [13, 13, 28, 28, 39, 39, 40, 40, 42, 42, 56, 56, 58, 58, 82, 82, 88, 88, 92, 92, 109, 109, 113, 113, 121, 121, 195, 195, 211, 211, 216, 216, 227, 227, 319, 319, 320, 320, 329, 329, 358, 358, 371, 371, 484, 484, 526, 526, 680, 680, 823, 823, 922, 922, 935, 935, 945, 945, 965, 965], "q = (0, 1/2, 0)": [16, 16, 22, 22, 33, 33, 37, 37, 42, 42, 47, 47, 54, 54, 76, 76, 84, 84, 90, 90, 111, 111, 112, 112, 128, 128, 199, 199, 217, 217, 222, 222, 236, 236, 319, 319, 328, 328, 329, 329, 352, 352, 374, 374, 483, 483, 525, 525, 680, 680, 861, 861, 902, 902, 912, 912, 955, 955, 974, 974], "q = (0, 0, 1/2)": [21, 21, 22, 22, 30, 30, 35, 35, 47, 47, 60, 60, 67, 67, 70, 70, 87, 87, 93, 93, 106, 106, 150, 150, 189, 189, 197, 197, 209, 209, 225, 225, 254, 254, 255, 255, 329, 329, 342, 342, 356, 356, 360, 360, 503, 503, 503, 503, 791, 791, 828, 828, 900, 900, 903, 903, 946, 946, 962, 962], "q = (1/2, 0, 1/2)": [23, 23, 26, 26, 29, 29, 41, 41, 49, 49, 52, 52, 72, 72, 80, 80, 91, 91, 104, 104, 108, 108, 120, 120, 180, 180, 186, 186, 211, 211, 221, 221, 257, 257, 264, 264, 326, 326, 338, 338, 351, 351, 376, 376, 495, 495, 501, 501, 784, 784, 784, 784, 914, 914, 927, 927, 949, 949, 951, 951], "q = (0, 1/2, 1/2)": [24, 24, 24, 24, 31, 31, 31, 31, 53, 53, 53, 53, 73, 73, 73, 73, 90, 90, 90, 90, 127, 127, 127, 127, 194, 194, 194, 194, 218, 218, 218, 218, 254, 254, 254, 254, 336, 336, 336, 336, 357, 357, 357, 357, 503, 503, 503, 503, 806, 806, 806, 806, 902, 902, 902, 902, 955, 955, 955, 955], "q = (1/2, 1/2, 1/2)": [24, 24, 24, 24, 35, 35, 35, 35, 50, 50, 50, 50, 76, 76, 76, 76, 92, 92, 92, 92, 120, 120, 120, 120, 184, 184, 184, 184, 215, 215, 215, 215, 260, 260, 260, 260, 332, 332, 332, 332, 364, 364, 364, 364, 498, 498, 498, 498, 784, 784, 784, 784, 920, 920, 920, 920, 950, 950, 950, 950]}, "dispersion_cm-1": {"(ζ, 0, 0)": {"ζ = 0": [0, 0, 0, 25, 28, 30, 31, 32, 40, 45, 48, 56, 57, 66, 68, 79, 83, 84, 85, 88, 94, 98, 111, 121, 141, 152, 168, 205, 209, 216, 227, 234, 237, 240, 310, 320, 322, 323, 331, 338, 348, 356, 372, 373, 484, 489, 523, 527, 680, 680, 831, 855, 895, 907, 913, 933, 955, 957, 968, 982], "ζ = 1/4*": [3, 17, 22, 27, 28, 32, 38, 39, 40, 42, 48, 52, 62, 63, 72, 82, 84, 90, 90, 93, 102, 105, 108, 113, 135, 138, 169, 201, 208, 212, 223, 228, 234, 240, 310, 317, 320, 322, 328, 339, 351, 360, 364, 380, 484, 487, 523, 528, 680, 680, 820, 844, 905, 920, 921, 933, 947, 958, 969, 972], "ζ = 1/2": [4, 18, 19, 30, 30, 33, 35, 40, 40, 40, 46, 57, 67, 71, 76, 83, 83, 87, 89, 104, 104, 106, 110, 114, 131, 134, 169, 197, 205, 207, 217, 221, 230, 240, 310, 314, 319, 323, 324, 340, 347, 366, 369, 377, 483, 485, 524, 528, 680, 680, 811, 835, 916, 925, 930, 934, 939, 957, 963, 970]}, "(0, ζ, 0)": {"ζ = 0": [0, 0, 0, 25, 28, 30, 31, 32, 40, 45, 48, 56, 57, 60, 78, 79, 83, 84, 85, 88, 94, 98, 111, 120, 141, 151, 168, 205, 209, 218, 227, 233, 237, 240, 310, 320, 322, 323, 334, 338, 348, 356, 373, 376, 481, 484, 523, 527, 680, 680, 855, 867, 897, 907, 911, 913, 955, 957, 969, 977], "ζ = 1/4*": [10, 13, 20, 22, 30, 31, 32, 35, 37, 45, 51, 53, 54, 57, 76, 80, 80, 87, 88, 88, 101, 103, 111, 120, 127, 145, 183, 204, 210, 219, 225, 233, 235, 236, 315, 320, 323, 325, 333, 336, 349, 355, 373, 375, 482, 484, 524, 527, 680, 680, 856, 865, 899, 906, 912, 913, 955, 956, 971, 976], "ζ = 1/2": [16, 16, 22, 22, 33, 33, 37, 37, 42, 42, 47, 47, 54, 54, 76, 76, 84, 84, 90, 90, 111, 111, 112, 112, 128, 128, 199, 199, 217, 217, 222, 222, 236, 236, 319, 319, 328, 328, 329, 329, 352, 352, 374, 374, 483, 483, 525, 525, 680, 680, 861, 861, 902, 902, 912, 912, 955, 955, 974, 974]}, "(0, 0, ζ)": {"ζ = 0": [0, 0, 0, 25, 30, 31, 32, 40, 45, 48, 56, 57, 60, 62, 68, 78, 79, 83, 84, 85, 88, 94, 98, 111, 141, 151, 168, 207, 209, 216, 227, 233, 237, 240, 320, 322, 322, 323, 331, 338, 348, 356, 372, 373, 481, 484, 523, 527, 680, 831, 834, 855, 895, 897, 907, 913, 933, 955, 957, 977], "ζ = 1/4*": [11, 20, 21, 28, 29, 32, 34, 39, 42, 49, 60, 60, 66, 68, 71, 75, 82, 86, 90, 92, 94, 99, 131, 144, 147, 153, 190, 209, 216, 218, 218, 221, 230, 236, 299, 303, 329, 332, 336, 337, 348, 357, 365, 367, 486, 488, 520, 520, 724, 829, 831, 838, 897, 897, 907, 908, 937, 953, 954, 972], "ζ = 1/2": [21, 21, 22, 22, 30, 30, 35, 35, 47, 47, 60, 60, 67, 67, 70, 70, 87, 87, 93, 93, 106, 106, 150, 150, 189, 189, 197, 197, 209, 209, 225, 225, 254, 254, 255, 255, 329, 329, 342, 342, 356, 356, 360, 360, 503, 503, 503, 503, 791, 791, 828, 828, 900, 900, 903, 903, 946, 946, 962, 962]}}, "density_of_states": {"bin_width_cm-1": 50, "percent_of_modes": [17, 16, 9, 4, 11, 2, 9, 6, 0, 3, 3, 0, 0, 1, 1, 1, 3, 0, 9, 4]}, "mean_frequency_cm-1": 326, "mean_frequency_by_element_cm-1": {"Tl": 40, "V": 397, "O": 397}, "debye_temperature_of_the_mean_frequency_K": 625, "widest_gap_cm-1": 152, "branch_groups": [{"branches": 44, "range_cm-1": [0, 380], "kinetic_energy_percent": {"O": 57, "Tl": 27, "V": 16}}, {"branches": 4, "range_cm-1": [479, 528], "kinetic_energy_percent": {"V": 55, "O": 45}}, {"branches": 4, "range_cm-1": [680, 867], "kinetic_energy_percent": {"O": 76, "V": 24}}, {"branches": 8, "range_cm-1": [895, 982], "kinetic_energy_percent": {"O": 76, "V": 23}}], "zero_point_energy_meV_per_atom": 60.6, "vibrational_free_energy_meV_per_atom": {"50 K": 59, "100 K": 53, "200 K": 33, "298 K": 5, "600 K": -119, "1000 K": -338}, "vibrational_entropy_J_per_K_mol_atoms": {"50 K": 7.2, "100 K": 14.1, "200 K": 24.2, "298 K": 31.5, "600 K": 46.4, "1000 K": 58.4}, "isochoric_heat_capacity_J_per_K_mol_atoms": {"50 K": 7.9, "100 K": 12.2, "200 K": 16.8, "298 K": 19.4, "600 K": 22.9, "1000 K": 24.1}, "isochoric_specific_heat_at_298_K_J_per_g_K": 0.32, "mean_on_site_force_constant_N_per_m": {"Tl": 27, "V": 763, "O": 237}, "rms_displacement_along_one_axis_at_298_K_Å": null, "rms_displacement_along_one_axis_at_0_K_Å": null, "rms_displacement_by_axis_at_298_K_Å": null}, "structure": {"cell": {"a": 5.226, "b": 11.092, "c": 5.749}, "sites": [["Tl", "4d", 0.0662, 0.0968, 0.25], ["V", "4d", 0.4658, 0.8342, 0.25], ["O", "4c", 0.4255, 0.25, 0], ["O", "4d", 0.1507, 0.8445, 0.25], ["O", "4d", 0.4116, 0.4697, 0.25]], "relaxed_in": "r²SCAN", "starting_structure": "a calculated one from the Materials Project"}, "ground_state": {"method": "r²SCAN", "program": "dft", "energy_above_hull_meV_per_atom": 2, "magnetic_order": "none"}, "notes_on_the_results": {"notes": ["No mode is imaginary at the wavevectors that were calculated. Between them the interpolation dips to 4i cm⁻¹ in a few modes, which is probably its own error. Calculated directly at q = (1/5, 2/5, 0), where it gave 4i, the lowest mode is 13 cm⁻¹.", "The mode of 4 cm⁻¹ at q = (1/2, 0, 0) is within the calculation's noise of zero, and so might be imaginary.", "The zone's boundary is listed only where a wave doubles the cell. The softest mode there has 95% of its kinetic energy on Tl, and moves the atoms mostly along c. Tl moves furthest.", "The displacements are unsettled and may be far off, and the sums at 50 to 200 K are less sure than the rest, since they rest on the longest waves, which the interpolation makes too soft.", "The dispersion's lines are in the reciprocal axes of the conventional cell, and run from Γ up to the wave that doubles the primitive cell. A point with * is interpolated, which is least sure for the lowest branches, and can make a real mode imaginary. At ζ = 0 the longitudinal modes have their shift for that direction. Here the interpolation may well make the lowest modes too soft."]}, "run_times": {"this_property": ["r²SCAN single point, 2 runs (20 atoms): 22 s (64 k-points) and 31 s (75 k-points) on 4 vCPUs (AMD EPYC).", "r²SCAN single point, 101 runs: from 9 s (20 atoms, 64 k-points) to 90 s (100 atoms, 15 k-points) on 16 vCPUs, summing to 61 min.", "r²SCAN DFPT permittivity and Born charges with their ground state (20 atoms, 24 k-points, further k-points of its own for the field's response): 21 s on 16 vCPUs (AMD EPYC).", "phonopy, phonon spectrum and thermal properties from given force constants (20 atoms): 4 s on 4 vCPUs (AMD EPYC).", "phonopy, phonon density of states from given force constants (20 atoms): 3 s on 4 vCPUs (AMD EPYC).", "phonopy, phonon dispersion from given force constants (20 atoms): 2 s on 4 vCPUs (AMD EPYC).", "Together these used 16 vCPU-hours."]}}